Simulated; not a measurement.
{"formula": "PbGe3Br8", "space_group": "R-3m", "property": "relaxed structure and formation energy", "method": {"name": "r²SCAN+rVV10", "program": "dft", "known_error": "On layered crystals in our tests, it missed measured formation enthalpies by 0.08 eV per atom and volumes by 1.9% on average. Its competing phases and elements may have used any of our builds. Put on one zero, their energies agreed within 0.13 meV per atom in nine of ten, but about one magnetic run in fifty ended in another state."}, "notes": ["A learned potential took the relaxation's first steps, and DFT finished it. No distortion of lower symmetry was looked for, except any that an order of spins or orbitals brings, so the crystal may be unstable against one.", "The values with spin–orbit coupling rest on a further run, with no atom moved. All the others leave it out. In our tests on four compounds of Pb, formation energies lay 0.12 eV per atom below measured enthalpies on average without the coupling, and 0.03 below with it.", "The hull is built from a list of measured and predicted phases of these elements, in the same method. Most of those were relaxed by a learned potential and then loosely by DFT, which in a few left the potential's cell as it was.", "Without spin–orbit coupling, which lowers free atoms of Tl, Pb, Bi and Po, the cohesive energy is too high.", "A label such as Br1 counts that element's sites, in the structure's order.", "The formation energy is relative to fcc Pb, diamond Ge and solid Br₂.", "Our list of phases has no other structure of this formula, so none was compared.", "Without spin–orbit coupling, the gap in r²SCAN+rVV10 of a halide of Tl or Pb is typically about 10% too narrow."], "values": {"formation_energy_eV_per_atom": -0.653, "energy_above_hull_meV_per_atom": 33, "cohesive_energy_eV_per_atom": 2.91, "band_gap_eV": 2.43, "gap_is_direct": false, "least_direct_gap_eV": 2.48, "density_g_per_cm3": 4.78, "volume_Å3_per_atom": 30.83, "magnetic_order": "none", "formation_energy_with_spin_orbit_eV_per_atom": -0.627, "band_gap_with_spin_orbit_eV": 2.36, "least_direct_gap_with_spin_orbit_eV": 2.38, "dimensions_of_bonding": 2, "is_polar": false, "nearest_neighbours_Å": {"Ge–Br": 2.82, "Pb–Br": 3.0}, "neighbours": {"Pb": "6 Br at 3.00 Å [PbBr₆ octahedron]", "Ge": "6 Br (4 at 2.82 and 2 at 2.85 Å) [GeBr₆ octahedron, angles 86 to 94°]", "Br1": "3 Ge at 2.85 Å", "Br2": "2 Ge at 2.82 Å and 1 Pb at 3.00 Å"}, "lowest_mixture_of_other_formulas": [{"formula": "GeBr2", "space_group": "P2_1/c", "share_of_atoms": 0.75, "formation_energy_eV_per_atom": -0.563, "structure_is_from": "the Materials Project"}, {"formula": "PbBr2", "space_group": "Pnma", "share_of_atoms": 0.25, "formation_energy_eV_per_atom": -1.055, "structure_is_from": "the Materials Project"}], "energy_above_that_mixture_meV_per_atom": 33}, "structure": {"cell": {"a": 8.192, "c": 19.1}, "sites": [["Pb", "3a", 0, 0, 0], ["Ge", "9e", 0.5, 0, 0], ["Br", "6c", 0, 0, 0.2503], ["Br", "18h", 0.1564, 0.8436, 0.5808]], "relaxed_in": "r²SCAN+rVV10", "before_relaxation": {"source": "a calculated one from the Alexandria database", "space_group": "C2/m", "cell": {"a": 14.464, "b": 8.353, "c": 8.546, "beta": 125.24}, "sites": [["Pb", "2a", 0, 0, 0], ["Ge", "2b", 0, 0.5, 0], ["Ge", "4e", 0.25, 0.25, 0], ["Br", "4i", 0.2572, 0, 0.2342], ["Br", "4i", 0.2566, 0, 0.775], ["Br", "8j", 0.0088, 0.266, 0.7657]]}}, "notes_on_the_results": {"notes": ["The crystal's relaxation began in space group C2/m with 12 atoms in the primitive cell, and ended within 0.03 Å of the higher symmetry of space group R-3m.", "Through its 6 Br, Pb shares edges with 6 Ge. Through its 6 Br, Ge shares edges with 2 Pb and 4 Ge.", "The strongest bonds, judged by their lengths, form layers, and the shortest contact between those is Br–Br at 3.80 Å.", "No moments survive from a start with parallel spins.", "The band gap is indirect, from the zone-boundary point k = (0, 0.5, 1) to the zone-boundary point k = (0, 0, 1.5). The least direct gap lies at the zone-boundary point k = (0, 0, 1.5). Here k is in the reciprocal axes of the conventional cell."]}, "run_times": {"relaxation_and_ground_state": ["The learned potential PET-MAD, first guess at the structure, which DFT may not use (12 atoms): 10 s on 4 vCPUs (Intel Xeon).", "r²SCAN+rVV10 single point, 2 runs (12 atoms): 7 s (16 k-points) and 12 s (3×3×3 k-mesh, spin-polarised) on 4 vCPUs (Intel Xeon).", "r²SCAN+rVV10 relaxation, 2 runs (12 atoms): 8 s (3×3×3 k-mesh, 7 steps) and 11 s (120 k-points, 2 steps) on 16 vCPUs (Intel Xeon).", "r²SCAN+rVV10 single point with band energies, 2 runs (12 atoms, 3×3×3 k-mesh): 7 s (bands at 34 k-points) and 10 s (bands at 74 k-points) on 16 vCPUs (Intel Xeon).", "r²SCAN+rVV10+SOC single point with band energies (12 atoms, 16 k-points, bands at 10 k-points): 17 s on 16 vCPUs (Intel Xeon).", "Together these used 16 vCPU-minutes."]}}